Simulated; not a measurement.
{"formula": "ZnMn3O7·3H2O", "space_group": "R-3", "property": "one free layer's structure and bands, and the energy to peel it off the crystal", "method": {"name": "r²SCAN+U+rVV10 (U = 1.7 eV on Mn), with HSE06 for the gap that is marked so", "program": "dft", "known_error": "Layers with moments or a Hubbard U are all but untested against measurement, and in our tests of r²SCAN+rVV10 on others its exfoliation energies lay within the wide scatter of measurements for three crystals and 35% under the one measurement for a fourth, the gaps of 11 monolayers were on average a fifth narrower than tunnelling spectra give on a substrate (which itself narrows them), and the ionisation energies of three dichalcogenides were within 0.15 eV of the usual values on a substrate, so that with the narrow gaps their affinities came out 0.4 to 0.6 eV too large, while wide-gap BN's ionisation energy was 1.5 eV too small. Those tests were all without HSE06."}, "notes": ["The layers touch through hydrogen atoms and may be held by hydrogen bonds, which hold none of the crystals in our tests.", "Here k is in the reciprocal vectors of the layer's cell.", "The layer's gap and levels depend on the Hubbard U, and on the program: in our tests on three such layers, two programs' gaps differed by 0.03 to 0.5 eV.", "The layer's values leave out spin–orbit coupling.", "The free layer keeps the order of spins that it has within the crystal, and no other was tried.", "The shortest contact between the crystal's layers is O–H.", "The layer was relaxed with about 14 Å of vacuum between its images, keeping its symmetry, and wasn't tested for distortions or unstable vibrations. Its cell is converged to about 0.3% by its stress, with any steps made between relaxations in fixed cells.", "The space group and the ground state are the bulk crystal's, as are the sizes of the errors in the later notes, though their warnings about the method hold for the layer too.", "The remaining notes are on the crystal's structure and ground state.", "In our tests on oxides, the gap in r²SCAN with a U missed measured ones by 0.5 eV on average, and was about as often too wide as too narrow.", "r²SCAN+U+rVV10 can choose the wrong magnetic order, or give one to a crystal that really has none."], "caution": "Some of these results are doubtful; see the notes after them.", "values": {"exfoliation_energy_meV_per_Å2": 52.3, "exfoliation_energy_meV_per_atom": 64, "exfoliation_energy_without_relaxing_the_layer_meV_per_Å2": 89.9, "layer_band_gap_eV": 2.33, "layer_gap_is_direct": null, "layer_least_direct_gap_within_one_spin_eV": 2.34, "layer_least_direct_gap_at": "a point near k = (0.33, 0.13)", "layer_band_gap_hse06_eV": 3.68, "layer_ionisation_energy_eV": 6.05, "layer_electron_affinity_eV": 3.72, "layer_magnetic_order": "ferromagnetic", "layer_net_moment_μB_per_formula_unit": 9.0, "layer_thickness_between_outermost_nuclei_Å": 7.21, "layer_strain_when_freed_percent": 0.0, "layer_spacing_in_the_crystal_Å": 6.8, "shortest_contact_between_layers_Å": 1.93}, "structure": {"free_layer": {"layer_group_in_its_standard_setting": "p-3", "cell": {"a": 7.527, "b": 7.527, "gamma": 120.0}, "columns": ["element", "x", "y", "height_Å", "moment_within_its_sphere_μB"], "atoms": [["Zn", 0.0, 0.0, -1.94, 0.01], ["Zn", 0.0, 0.0, 1.94, 0.01], ["Mn", 0.4235, 0.1426, -0.002, 2.59], ["Mn", 0.7191, 0.5765, -0.002, 2.59], ["Mn", 0.8574, 0.2809, -0.002, 2.59], ["Mn", 0.1426, 0.7191, 0.002, 2.59], ["Mn", 0.2809, 0.4235, 0.002, 2.59], ["Mn", 0.5765, 0.8574, 0.002, 2.59], ["O", 0.2486, 0.2015, -3.279, 0.0], ["O", 0.7985, 0.0471, -3.279, 0.0], ["O", 0.9529, 0.7514, -3.279, 0.0], ["O", 0.0525, 0.259, -1.022, 0.01], ["O", 0.2065, 0.9475, -1.022, 0.01], ["O", 0.741, 0.7935, -1.022, 0.01], ["O", 0.4717, 0.3775, -0.995, -0.03], ["O", 0.6225, 0.0942, -0.995, -0.03], ["O", 0.9058, 0.5283, -0.995, -0.03], ["O", 0.3333, 0.6667, -0.936, -0.03], ["O", 0.6667, 0.3333, 0.936, -0.03], ["O", 0.0942, 0.4717, 0.995, -0.03], ["O", 0.3775, 0.9058, 0.995, -0.03], ["O", 0.5283, 0.6225, 0.995, -0.03], ["O", 0.259, 0.2065, 1.022, 0.01], ["O", 0.7935, 0.0525, 1.022, 0.01], ["O", 0.9475, 0.741, 1.022, 0.01], ["O", 0.0471, 0.2486, 3.279, 0.0], ["O", 0.2015, 0.9529, 3.279, 0.0], ["O", 0.7514, 0.7985, 3.279, 0.0], ["H", 0.0899, 0.7992, -3.605, 0.0], ["H", 0.2008, 0.2908, -3.605, 0.0], ["H", 0.7093, 0.9101, -3.605, 0.0], ["H", 0.3551, 0.284, -2.618, 0.0], ["H", 0.716, 0.0712, -2.618, 0.0], ["H", 0.9288, 0.6449, -2.618, 0.0], ["H", 0.0712, 0.3551, 2.618, 0.0], ["H", 0.284, 0.9288, 2.618, 0.0], ["H", 0.6449, 0.716, 2.618, 0.0], ["H", 0.2908, 0.0899, 3.605, 0.0], ["H", 0.7992, 0.7093, 3.605, 0.0], ["H", 0.9101, 0.2008, 3.605, 0.0]], "relaxed_in": "r²SCAN+U+rVV10 (U = 1.7 eV on Mn)"}, "bulk_crystal": {"cell": {"a": 7.527, "c": 20.405}, "sites": [["Zn", "6c", 0, 0, 0.1015], ["Mn", "18f", 0.0514, 0.2435, 0.666], ["O", "6c", 0, 0, 0.2871], ["O", "18f", 0.0445, 0.2389, 0.3812], ["O", "18f", 0.0544, 0.2595, 0.9488], ["O", "18f", 0.0647, 0.2493, 0.1649], ["H", "18f", 0.0221, 0.7121, 0.5215], ["H", "18f", 0.0032, 0.7739, 0.7925]], "relaxed_in": "r²SCAN+U+rVV10 (U = 1.7 eV on Mn)", "starting_structure": "a measured one from the Crystallography Open Database"}}, "ground_state": {"method": "r²SCAN+U+rVV10", "program": "dft", "energy_above_hull_meV_per_atom": 0, "magnetic_order": "ferromagnetic", "kind_of_order_is_decided_in_this_method": false}, "notes_on_the_results": {"notes": ["The layer changes its shape when it's freed, with atoms moving by up to 0.9 Å.", "The layer's gap comes out indirect, with its valence top at M and its conduction bottom at a point near k = (0.28, 0.15), but by under 0.1 eV, too little for the method to settle.", "In HSE06, by the DFT code, at the same positions and without spin–orbit coupling, the layer's gap is 3.68 eV. The crystal's gap in HSE06 is 3.65 eV.", "The remaining notes are on the crystal's structure and ground state.", "The magnetic order is undecided, since the lowest states are too close to rank with confidence.", "The gap depends on the order: in r²SCAN+U+rVV10 and on the same k-points, another state, with opposed spins and no net moment, has a gap that is 0.07 eV wider."]}, "run_times": {"this_property": ["r²SCAN+U+rVV10 single point, 4 runs (40 atoms, spin-polarised): from 10 s (9 k-points, cell with vacuum) to 21 s (36 k-points) on 16 vCPUs (AMD EPYC), summing to 58 s.", "r²SCAN+U+rVV10 relaxation in a fixed cell, 2 runs (40 atoms, 9 k-points, spin-polarised, cell with vacuum): 21 s (5 steps) and 29 s (9 steps) on 16 vCPUs (AMD EPYC).", "r²SCAN+U+rVV10 single point with band energies, 3 runs (40 atoms, 9 k-points, spin-polarised, cell with vacuum): from 31 s (bands at 19 k-points) to 87 s (bands at 57 k-points) on 16 vCPUs (AMD EPYC), summing to 3.0 min.", "HSE06 single point with band energies (40 atoms, 9 k-points, bands at 3 k-points, spin-polarised, cell with vacuum): 71 s on 32 vCPUs (AMD EPYC).", "HSE06 single point with band energies (40 atoms, 25 k-points, bands at 3 k-points, spin-polarised): 1.8 min on 16 vCPUs (AMD EPYC).", "Together these used 2.4 vCPU-hours."]}}